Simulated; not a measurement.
{"formula": "La2HgOsO8", "space_group": "C2/m", "property": "band gap", "method": {"name": "HSE06, without phonons or spin–orbit coupling, but for the values that name the coupling", "program": "dft", "known_error": "In our tests on 13 compounds of Ru, Rh or Os without moments, to which it gave under 2.3 eV, HSE06's gap was always wider than the measured one, by 0.35 eV on average."}, "notes": ["The change that spin–orbit coupling makes to the gap is from HSE06 made self-consistent with it.", "Coordinates of k are in the reciprocal axes of the conventional cell."], "values": {"band_gap_eV": 1.92, "gap_type": "indirect", "valence_top_at": "Γ", "conduction_bottom_at": "zone-boundary point k = (0.5, 0.5, −0.5)", "least_direct_gap_eV": 2.09, "least_direct_gap_at": "zone-boundary point k = (0, 1, 0.5)", "band_gap_with_spin_orbit_eV": 1.85, "least_direct_gap_with_spin_orbit_eV": 2.0}, "structure": {"cell": {"a": 6.559, "b": 7.098, "c": 7.758, "beta": 95.07}, "sites": [["La", "4i", 0.4466, 0, 0.7496], ["Hg", "2a", 0, 0, 0], ["Os", "2c", 0, 0, 0.5], ["O", "4i", 0.2697, 0, 0.4539], ["O", "4i", 0.3015, 0, 0.019], ["O", "8j", 0.0622, 0.1798, 0.6703]], "relaxed_in": "r²SCAN", "starting_structure": "a calculated one from the Alexandria database"}, "ground_state": {"method": "r²SCAN", "program": "dft", "energy_above_hull_meV_per_atom": 24, "band_gap_eV": 1.15, "band_gap_with_spin_orbit_eV": 1.09, "magnetic_order": "none"}, "run_times": {"this_property": ["HSE06 single point with band energies, 2 runs (12 atoms): 16 s (30 k-points, bands at 1 k-point) and 40 s (96 k-points, bands at 5 k-points) on 16 vCPUs (Intel Xeon).", "HSE06+SOC single point with band energies (12 atoms, 30 k-points, bands at 1 k-point): 2.2 min on 16 vCPUs (Intel Xeon).", "Together these used 51 vCPU-minutes."]}}